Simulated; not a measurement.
{"formula": "CdTe", "space_group": "F-43m", "property": "lattice thermal conductivity", "of": {"temperature_K": 300}, "method": {"name": "the phonons' Boltzmann equation with three-phonon, four-phonon and isotope scattering, and wave-like tunnelling between branches, on forces from r²SCAN+rVV10", "program": "The DFT code, phono3py 4.13 and FourPhonon 1.3, with our own scripts for the force constants", "known_error": "In our test of r²SCAN near 300 K on 44 crystals that are bonded in three dimensions, it lay typically 13% above single crystals' measured values and 50% above polycrystals', and one in ten was off by a factor of 2."}, "notes": ["The conductivity is a mean over directions, for the perfect lattice as it is at 0 K, whether or not that survives to this temperature.", "The force constants were fitted to the forces in 76 randomly displaced supercells, with Born charges found by perturbation theory with r²SCAN.", "The strongest bonds set the cubic forces' share, which says little of a loosely held atom.", "The carriers' medians are weighted by the heat that each mode carries, and that of the free path needn't be the product of the other two. These medians follow whichever modes still carry the heat, so more scattering can raise them.", "Branches are counted from the lowest at each wavevector.", "The phonons' mesh has 9,261 wavevectors, and a listed mode's share of the heat is that of all its equivalent wavevectors together. The modes nearest Γ also stand for the longer waves that the mesh misses, so their shares, and those of the lowest frequencies, depend on the mesh. The four-phonon rates are sampled at random, so the lifetime and share of a mode that is scattered mostly that way can be far off.", "Tunnelling between branches is in the conductivity, and is left out of the shares of the heat and of the medians. Tunnelling isn't calculated again for any figure in grains, with one isotope or without four-phonon scattering.", "The grains' walls are taken to scatter every phonon.", "Wavevectors q are in the reciprocal axes of the conventional cell.", "The values leave out spin–orbit coupling.", "The remaining notes are on the crystal's structure and ground state.", "Without spin–orbit coupling, a narrow gap in r²SCAN+rVV10 of a compound of Sb, Te, Hg or Tl can be too wide as well as too narrow.", "With spin–orbit coupling a gap in r²SCAN+rVV10 is usually too narrow, so it needn't be nearer the real one than the gap without."], "structure": {"cell": {"a": 6.52}, "sites": [["Cd", "4a", 0, 0, 0], ["Te", "4c", 0.25, 0.25, 0.25]], "relaxed_in": "r²SCAN+rVV10", "starting_structure": "a measured one from the Crystallography Open Database"}, "values": {"conductivity_W_per_m_K": 5.6, "isotopically_pure_conductivity_W_per_m_K": 5.7, "conductivity_in_100_nm_grains_W_per_m_K": 2.5, "lattice_thermal_diffusivity_mm2_per_s": 4.8, "isochoric_heat_capacity_MJ_per_m3_K": 1.17, "heat_carriers": {"median_free_path_nm": 160, "median_speed_km_per_s": 1.7, "median_lifetime_ps": 90, "percent_of_heat_capacity_that_carries_half_the_heat": 0.75}, "frequency_below_which_heat_is_carried_cm-1": {"50%": 26, "90%": 56}, "percent_of_heat_by_frequency_cm-1": {"0 to 10": 9, "10 to 20": 26, "20 to 30": 28, "30 to 40": 17, "40 to 50": 7, "50 to 60": 3, "60 to 70": 1, "70 to 80": 1, "80 to 90": 2, "90 to 100": 2, "over 100": 3}, "percent_of_heat_by_branch": {"1": 23, "2": 29, "3": 45, "4": 2, "5": 0, "6": 0}, "modes_that_carry_the_most_heat": [{"branch": 3, "at": "q = (1/7, 1/21, 1/21)", "equivalent_wavevectors": 24, "frequency_cm-1": 26, "speed_km_per_s": 3.2, "lifetime_ps": 170, "percent_of_heat": 6.6}, {"branch": 3, "at": "q = (1/21, 1/21, 1/21)", "equivalent_wavevectors": 8, "frequency_cm-1": 15, "speed_km_per_s": 3.5, "lifetime_ps": 290, "percent_of_heat": 6.1}, {"branch": 3, "at": "q = (2/21, 2/21, 0)", "equivalent_wavevectors": 12, "frequency_cm-1": 22, "speed_km_per_s": 3.2, "lifetime_ps": 210, "percent_of_heat": 4.2}, {"branch": 3, "at": "q = (2/21, 0, 0)", "equivalent_wavevectors": 6, "frequency_cm-1": 15, "speed_km_per_s": 3.0, "lifetime_ps": 380, "percent_of_heat": 4.2}, {"branch": 2, "at": "q = (1/21, 1/21, 1/21)", "equivalent_wavevectors": 8, "frequency_cm-1": 6, "speed_km_per_s": 1.3, "lifetime_ps": 860, "percent_of_heat": 2.6}, {"branch": 1, "at": "q = (1/21, 1/21, 1/21)", "equivalent_wavevectors": 8, "frequency_cm-1": 6, "speed_km_per_s": 1.3, "lifetime_ps": 860, "percent_of_heat": 2.6}, {"branch": 3, "at": "q = (4/21, 2/21, 0)", "equivalent_wavevectors": 24, "frequency_cm-1": 34, "speed_km_per_s": 3.0, "lifetime_ps": 73, "percent_of_heat": 2.2}, {"branch": 3, "at": "q = (1/7, 1/7, 1/21)", "equivalent_wavevectors": 24, "frequency_cm-1": 35, "speed_km_per_s": 3.2, "lifetime_ps": 63, "percent_of_heat": 2.1}], "heat_capacity_weighted_anharmonic_linewidth_percent_of_frequency": 2.7, "cubic_forces_at_classical_thermal_displacements_percent_of_harmonic": 25, "four_phonon_percent_of_heat_carrying_phonons_scattering": 35, "tunnelling_percent_of_conductivity": 2}, "measured": ["The measured thermal conductivity of the lattice is 7.5 W/(m K), at 300 K (quoted by Toher et al., arXiv:1407.7789, 2014).", "Defects scatter too, so a real sample's value tends to lie below a perfect crystal's.", "Measured: thermal conductivity 5.85 W/(m K) (sphalerite, 300 K).", "Measured: thermal conductivity 0.06 W/(cm K), or 6 W/(m K) (298 K, approximate value).", "Measured: thermal conductivity 7.5 W/(m K) (300 K)."], "ground_state": {"method": "r²SCAN+rVV10", "program": "dft", "energy_above_hull_meV_per_atom": 0, "magnetic_order": "none"}, "notes_on_the_results": {"notes": ["The conductivity would be 67% higher without four-phonon scattering, and 2% lower in the relaxation-time approximation.", "Our own correction for the longest sound waves, which phono3py's mesh samples poorly, gives 10% of the conductivity.", "A separate calculation of its harmonic spectrum, by frozen waves, found no imaginary mode at its own wavevectors."]}, "run_times": {"this_property": ["Drawing of randomly displaced supercells: 1 s on 4 vCPUs (AMD EPYC).", "r²SCAN+rVV10 single point, 30 runs: from 20 s (30 atoms, 2×2×2 k-mesh) to 79 s (30 atoms, 20 k-points) on 16 vCPUs, summing to 19 min.", "r²SCAN+rVV10 single point, 50 runs: from 62 s (18 atoms, 12 k-points) to 2.8 min (32 atoms, 4 k-points) on 4 vCPUs, summing to 96 min.", "r²SCAN DFPT permittivity and Born charges with their ground state (2 atoms, 7×7×7 k-mesh, 10×10×10 k-mesh for the field's response in a reduced basis): 59 s on 4 vCPUs (Intel Xeon).", "phono3py and FourPhonon, phonon Boltzmann transport with three-phonon scattering and randomly sampled four-phonon processes, after a fit of force constants to given forces (2 atoms, 9,261 three-phonon q-points): 2.4 min on 16 vCPUs (AMD EPYC).", "Together these used 12 vCPU-hours."]}}